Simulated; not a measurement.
{"material": "amorphous Ge₂₀Te₃₀S₂₅Se₂₅", "nominal_atomic_percent": {"Ge": 20.0, "S": 25.0, "Se": 25.0, "Te": 30.0}, "how_its_cells_were_made": "A learned potential (a NEP) cooled 6 melts of about 100 atoms (starting temperature 1200 K) at 0.7 K/ps, under 0.3 GPa, and another, PET-MAD, annealed them. VASP, in r²SCAN+rVV10 without spin, then relaxed each glass's atoms and volume at 0 K. The melts were cooled under a load, which was chosen to bring six trial glasses near their measured densities. So fast a quench leaves more disorder than a real glass has, and the composition may really crystallise or unmix.", "cell": "Number 2 of 6. One cell's values scatter about the glass's.", "atoms_in_the_cell": {"Ge": 20, "S": 25, "Se": 25, "Te": 30}, "structure": {"method": "A learned potential's quench, last relaxed in r²SCAN+rVV10 by our DFT code.", "cubic_cell_side_angstrom": 14.606, "positions_angstrom": {"Ge": [[3.24, 11.55, 2.81], [6.18, 13.63, 3.36], [1.9, 6.58, 13.95], [13.21, 5.49, 12.72], [6.64, 10.36, 11.72], [3.02, 9.24, 11.65], [13.45, 4.91, 9.02], [10.89, 3.67, 10.88], [12.68, 13.28, 3.08], [10.43, 6.21, 3.41], [8.05, 5.13, 1.27], [0.14, 13.75, 8.08], [11.87, 12.87, 6.4], [1.78, 9.08, 1.91], [14.08, 6.3, 6.37], [0.77, 10.48, 9.57], [10.61, 7.05, 14.53], [9.46, 12.4, 3.98], [13.47, 7.87, 3.93], [1.17, 14.48, 2.39]], "S": [[13.64, 12.8, 5.05], [14.5, 5.56, 10.91], [2.68, 9.64, 3.88], [12.32, 3.02, 9.27], [14.26, 13.03, 1.57], [11.89, 3.71, 12.9], [2.37, 10.95, 0.82], [1.21, 8.32, 9.04], [11.76, 0.73, 3.02], [10.14, 13.95, 5.48], [12.38, 6.48, 7.83], [10.24, 9.11, 0.71], [3.22, 5.46, 12.51], [2.33, 11.26, 10.94], [8.27, 13.57, 2.51], [12.02, 7.38, 12.8], [11.19, 10.85, 6.97], [8.29, 10.73, 4.86], [11.64, 5.86, 1.53], [2.89, 7.21, 1.28], [8.31, 6.65, 2.88], [12.5, 14.11, 8.12], [5.43, 11.74, 2.44], [0.5, 14.24, 10.24], [0.08, 8.38, 5.75]], "Se": [[2.42, 13.35, 4.11], [9.11, 3.04, 1.64], [13.76, 5.52, 4.13], [0.04, 5.26, 0.0], [8.69, 5.92, 13.73], [11.17, 8.25, 4.39], [6.95, 1.78, 7.98], [7.75, 11.41, 13.55], [1.11, 8.54, 12.89], [13.18, 10.4, 10.53], [14.02, 8.96, 1.9], [11.21, 11.49, 2.71], [6.07, 11.84, 9.99], [3.32, 8.01, 9.63], [7.73, 8.55, 10.63], [5.72, 4.67, 1.15], [6.02, 10.11, 7.38], [4.9, 9.37, 13.03], [9.99, 5.81, 10.33], [6.18, 13.78, 5.77], [0.68, 4.62, 7.53], [1.57, 0.66, 7.07], [0.75, 11.54, 7.47], [6.26, 3.41, 13.77], [2.88, 0.23, 0.76]], "Te": [[4.29, 4.17, 8.36], [6.16, 14.04, 11.42], [9.03, 0.59, 8.73], [5.42, 1.44, 2.66], [9.65, 9.71, 9.49], [6.01, 4.64, 5.9], [2.32, 3.59, 3.83], [6.04, 5.23, 10.16], [8.35, 2.86, 4.04], [0.13, 1.92, 3.64], [4.91, 1.13, 9.73], [0.74, 2.16, 12.55], [7.41, 6.98, 6.67], [12.5, 1.59, 0.89], [4.7, 6.01, 3.9], [10.2, 10.64, 13.45], [4.12, 2.1, 5.28], [6.35, 0.93, 14.43], [8.38, 4.5, 8.76], [13.47, 11.65, 12.71], [9.23, 1.69, 11.23], [1.5, 1.78, 9.63], [3.38, 3.16, 13.24], [1.76, 14.27, 13.17], [10.62, 4.16, 5.01], [10.67, 14.44, 14.32], [11.86, 13.86, 11.98], [8.65, 11.24, 7.28], [4.53, 12.11, 6.66], [5.53, 8.46, 5.24]]}}, "density": {"method": "The volume that VASP's r²SCAN+rVV10 gave after the learned potential's quench.", "known_error": "It was about 4% under the measured density in 32 chalcogenide glasses and films.", "g_per_cm3": 4.29}, "thermal_conductivity": {"method": "Calculated by the harmonic theory of Allen and Feldman, in r²SCAN+rVV10 without spin, by our plane-wave PAW DFT code. That relaxed the cell's atoms again at its volume, to 0.003 eV/Å, and found its force constants by perturbation theory, at 300 eV and Γ. They were interpolated to 4×4×4 wavevectors. The long-ranged forces of the Born charges are left out in this cell, where the filled and empty levels at that k-point, which may be a defect's, lie within 0.5 eV, and the levels there are smeared by 0.05 eV. A mode's diffusivity sums its couplings to the others by the heat flux, and we gave that sum's delta function a Gaussian's standard deviation of 0.41 meV, which is four spacings of the lower half of the modes. The modes have Bose–Einstein statistics, and the structure is frozen at every temperature. Anharmonicity, the long free paths of sound waves, any electrons' heat and a film's interfaces are left out.", "known_error": "It usually reads low, and it failed its check on changes. For about 35 chalcogenide glasses and films at room temperature, it gave a median of about 0.75 of the measured value, and 0.6 to 1.15 for eight in ten. Most bulk selenides read about 0.7, as did Ge₂Sb₂Te₅, the best-measured film, while one laboratory's films and two Te-rich glasses mostly read high. It followed the changes among bulk Ge–Ga–Se glasses, but among like tellurides it did worse than assuming none. Other temperatures are unchecked, and many such glasses soften or crystallise below 600 K.", "at_300_k_w_per_m_k": 0.132, "along_x_y_and_z_at_300_k_w_per_m_k": [0.146, 0.121, 0.13], "by_temperature_w_per_m_k": {"100 K": 0.121, "150 K": 0.127, "200 K": 0.13, "250 K": 0.131, "300 K": 0.132, "400 K": 0.133, "500 K": 0.134, "600 K": 0.134}}, "run_times": ["r²SCAN+rVV10 relaxation, perturbation theory and Allen–Feldman sums in our DFT code (100 atoms): 991 s on 16 vCPUs (Intel Xeon)."]}